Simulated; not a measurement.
{"formula": "Mg4MnN4", "space_group": "P-1", "property": "Bader charges", "method": {"name": "r²SCAN, with Bader's analysis of the density", "program": "our DFT code", "known_error": "In our tests on over 100 crystals, our DFT code's and VASP's mean charges of an element differed by 0.01 e in the median, and by about 0.3 e at most, in perchlorates, where our DFT code's match a calculation with all the electrons."}, "notes": ["Sites are numbered by element in the order of the structure's list, and are given only where an element's atoms differ by 0.05 e or more.", "A Bader charge is not an oxidation state: in a salt it's usually smaller, and in an alloy it also counts how the atoms share the space.", "Our own script averages the atoms' charges, and gives any maximum of the density on a bond between two like atoms of a non-metal or metalloid to those atoms.", "The remaining notes are on the crystal's structure and ground state.", "r²SCAN can choose the wrong magnetic order, or give one to a crystal that really has none."], "caution": "The crystal's structure or ground state is in some doubt; see the notes after the results.", "values": {"mean_charges_e": {"Mg": 1.69, "Mn": 1.48, "N": -2.06}, "charges_of_unlike_sites_e": {"N1": -2.05, "N2": -2.08, "N3": -1.97, "N4": -2.14}, "mean_basin_volumes_Å3": {"Mg": 5.2, "Mn": 9.2, "N": 18.1}}, "structure": {"cell": {"a": 5.278, "b": 5.355, "c": 8.112, "alpha": 73.09, "beta": 83.66, "gamma": 69.48}, "sites": [["Mg", "2i", 0.2159, 0.3405, 0.294], ["Mg", "2i", 0.2424, 0.5558, 0.9199], ["Mg", "2i", 0.2402, 0.9784, 0.0847], ["Mg", "2i", 0.2529, 0.752, 0.4947], ["Mn", "2i", 0.233, 0.1047, 0.7287], ["N", "2i", 0.0149, 0.2997, 0.879], ["N", "2i", 0.016, 0.9106, 0.6983], ["N", "2i", 0.3243, 0.327, 0.5333], ["N", "2i", 0.4906, 0.8051, 0.8892]], "relaxed_in": "r²SCAN", "starting_structure": "a calculated one from the Materials Project"}, "ground_state": {"method": "r²SCAN", "program": "our DFT code", "energy_above_hull_meV_per_atom": 126, "magnetic_order": "antiferromagnetic"}, "notes_on_the_results": {"notes": ["The remaining notes are on the crystal's structure and ground state.", "Without a U, the gap in r²SCAN of a compound with moments on an open d shell can be several times too narrow."]}, "run_times": {"this_property": ["Our DFT code, r²SCAN single point with Bader charges (18 atoms, 196 k-points, spin-polarised): 66 s on 16 vCPUs (AMD EPYC)."]}}